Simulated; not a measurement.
{"property": "formation energy and charge levels of a defect in a 2D semiconductor or insulator", "host": "monolayer WSe₂ (2H)", "formula": "WSe2", "defect": "an interstitial of Ni inside the layer", "symbol": "Ni_i", "series": ["Interstitials in monolayer WSe₂, with what is put in changing", "Monolayers with Ni as an interstitial, with the host changing", "Ni_i in monolayer WSe₂, with the biaxial strain changing"], "method": "Plane-wave PAW DFT in our DFT code, on a free-standing monolayer that repeats only in its plane, with no symmetry and no vibrations. r²SCAN+rVV10 made 81 rough relaxations in a cell of 48 sites at one k-point, from different sites, remade bonds, random moves and net spins, and from the lowest neutral shapes among 120 relaxations in the learned potential PET-MAD and in another. r²SCAN+rVV10 relaxed the lowest few at each charge in the main cell of 108 sites at Γ, and HSE06, which has no dispersion here, relaxed the lowest few of those, and each charge's shape at the next. r²SCAN+rVV10 also tried HSE06's lowest. rev-vdW-DF2 relaxed only r²SCAN+rVV10's lowest, or failing that HSE06's. Each of these three functionals has its own lattice, which is held. Forces were brought under 0.025 eV/Å. The charges from −2 to +2 were tried. The screened hybrid is a single point on HSE06's structure. It is r²SCAN with a share of exact exchange that follows the sheet's calculated screening, from 6% at short range to 100% at long range. Spin–orbit coupling is only in the values that name it, which are single points with any moment along the normal. Each listed charge's lowest state in the main cell was tested by our DFT code's search for lower electronic states. A charged cell is corrected to a lone defect by our own form of the dielectric-slab correction (after Komsa and others, Phys. Rev. X 4, 031044), with r²SCAN+rVV10's static polarisabilities and the far atoms' potentials.", "lab_check_and_known_error": "This kind missed its lab check for levels, sites and ionisation energies, and passed it for the type of doping. The levels were measured by tunnelling in Mo and W dichalcogenides on substrates, while these sheets are free, and are themselves uncertain by 0.1 to 0.35 eV. With spin–orbit shifts added, HSE06's one-electron levels missed 21 measured depths by 0.30 eV on average (14% of the gap, against a mark of 10%), mostly by being shallower, and ordered 87% of clearly different pairs rightly. Its charge transition levels missed 12 by 0.29 eV (15%), the screened hybrid's by 0.27 (14%), and both ordered only 55% rightly. HSE06 had the measured type of doping in 24 of 26 cases, and the site, shape or spin in 10 of 14, some of them measured on thicker crystals, and two hosts' ionisation energies missed by 3% on average. Before doubtful measurements were set aside those were 25 of 29, 10 of 15 and, for three hosts, 6%. No formation energy was checked against a measurement. In r²SCAN+rVV10, and mostly in Mo and W dichalcogenides, a cell about twice as large moved formation energies and levels by 0.02 eV on average (under 1% of the mean energy or gap), though a shallow carrier's can move by 0.2. In that functional VASP repeated 49 formation energies to 0.02 eV on average (0.7% of their mean size), and 99 levels to under 0.01 eV (0.3% of the gap). In 59 cases from across this kind, a search with three times the starts found an HSE06 state that was over 0.1 eV lower (4% of a typical gap) at 10 of 195 charges, by up to 0.85 eV, though at none in a Mo or W dichalcogenide.", "definitions": "A defect counts as named while its guests stay near their sites and no other atom leaves its own by most of a bond. Other defects of the same atoms, such as swaps, weren't searched in full. Charge transition levels are thermodynamic, between the lowest shapes and spins found at each charge, and include the weakly screened energy of charging a sheet in vacuum. Of the band gaps, only the screened hybrid's and G₀W₀'s have that energy too, so a level just beyond another method's edge (a negative depth) can be inside a free sheet's gap. The screened hybrid's depths can be a few tenths of an eV too large, as its gap is mostly wider than G₀W₀'s and lacks spin–orbit coupling. A substrate or a dielectric would narrow the gap, and make donors and acceptors shallower. A carrier spreads over the cell if its mean weight on the outer half of the atoms is over 60% of that on all. A charge that is only such a carrier isn't counted, and a method that doesn't hold a charge has no value for its levels. A defect that is positive at mid-gap acts as a donor, and one that is negative as an acceptor, while a neutral one may still be a deep trap. There two charges are given where a level lies within 0.1 eV, and a neutral defect's spread carrier counts as given up. The screening length is 2π times the in-plane polarisability. One-electron levels are Kohn–Sham eigenvalues above that method's valence band, aligned by the far atoms with no charge correction. They're among the ten bands on either side of the last filled one, less those that spread over the cell. Without spin or spin–orbit coupling each holds two electrons. HSE06's solid reservoirs have r²SCAN+rVV10's cells, which are scaled to its own minimum unless they hold layers, chains or molecules. In a limit that is rich in one of the host's elements, the monolayer sets the other's, and no further compound is considered. A method in which the monolayer is unstable against its elements has no such limits. Heights count from the bent sheet, and nearest atoms are in Å from the defect's middle, with z along the normal. Moments are Hirshfeld's. A small v is a vacancy.", "notes": ["The functionals differ over magnetic metals, and HSE06 suits them least, so formation energies from metallic Ni are less sure, though the levels don't rest on that. In HSE06, r²SCAN+rVV10 and rev-vdW-DF2 that metal has 0.9, 0.7 and 0.6 μB, and a cohesion of 3.4, 4.8 and 4.9 eV an atom.", "In HSE06 and r²SCAN+rVV10 neutral Ni_i is metastable, since the same atoms are lower as another defect, which is described at the end. No barrier between them was calculated, and no other neutral value is of that form.", "In HSE06 the level to the charge +2 lies well inside the valence band, and isn't listed.", "At the charge +1, HSE06 didn't hold a further hole at the defect, though a run held it with the same atoms as another defect.", "In HSE06 the level to the charge -2 lies well inside the conduction band, and isn't listed.", "In HSE06 the charge -1 is stable over less than 0.15 eV, which is within the method's error."], "host_values": {"lattice_constants_Å": {"HSE06": [3.287], "r²SCAN+rVV10": [3.299], "rev-vdW-DF2": [3.304]}, "bonds_in_HSE06_Å": {"W–Se": [2.52]}, "band_gap_eV": {"HSE06": 2.08, "screened hybrid": 2.58, "r²SCAN+rVV10": 1.7, "rev-vdW-DF2": 1.6, "r²SCAN+rVV10 with spin–orbit coupling": 1.41, "G₀W₀ from r²SCAN, on HSE06's structure": 2.35}, "valence_band_from_the_vacuum_eV": {"HSE06": -5.47, "screened hybrid": -5.77, "r²SCAN+rVV10": -5.34, "rev-vdW-DF2": -5.31, "r²SCAN+rVV10 with spin–orbit coupling": -5.09}, "static_screening_length_in_r²SCAN+rVV10_Å": 44.1, "formation_energy_eV_per_formula_unit": {"HSE06": -1.94, "r²SCAN+rVV10": -1.62, "rev-vdW-DF2": -1.48}}, "formation_energy_when_neutral_eV": {"caution": "Some of these results are doubtful; see the notes after them.", "from fcc Ni": {"HSE06": 2.43, "r²SCAN+rVV10": 2.38, "rev-vdW-DF2": 2.29}, "notes_on_the_results": {"caution": ["At the charge 0 the same atoms were 0.4 eV lower as another defect, in HSE06, which isn't counted."]}}, "energy_released_as_the_free_neutral_atom_joins_the_sheet_eV": {"HSE06": 0.94, "r²SCAN+rVV10": 2.47, "rev-vdW-DF2": 2.59}, "charge_with_the_Fermi_level_at_mid_gap": {"HSE06": "0", "screened hybrid": "0", "rev-vdW-DF2": "0"}, "charges_stable_within_the_gap": {"HSE06": [0, -1], "screened hybrid": [0, -1]}, "charge_transition_levels": [{"transition": "(0/-1)", "caution": "Some of these results are doubtful; see the notes after them.", "from_the_vacuum_eV": {"HSE06": -3.41, "screened hybrid": -3.46, "r²SCAN+rVV10": -3.53, "rev-vdW-DF2": -3.6, "r²SCAN+rVV10 with spin–orbit coupling": -3.57}, "above_the_valence_band_eV": {"HSE06": 2.07, "screened hybrid": 2.31, "r²SCAN+rVV10": 1.82, "rev-vdW-DF2": 1.72, "r²SCAN+rVV10 with spin–orbit coupling": 1.52}, "below_the_conduction_band_eV": {"HSE06": 0.01, "screened hybrid": 0.27, "r²SCAN+rVV10": -0.12, "rev-vdW-DF2": -0.12, "r²SCAN+rVV10 with spin–orbit coupling": -0.11}, "notes_on_the_results": {"caution": ["At the charge 0 the same atoms were 0.4 eV lower as another defect, in HSE06, which isn't counted."]}}], "agreement_of_the_methods": "HSE06, r²SCAN+rVV10 and rev-vdW-DF2 agree on the sign of the formation energy from the elements, and span 0.14 eV, or 6% of the largest. HSE06, screened hybrid and rev-vdW-DF2 agree on its charge at mid-gap. From the vacuum, the 4 functionals' (0/-1) levels span 0.19 eV, or 9% of HSE06's gap.", "states": [{"charge": 0, "method": "HSE06", "net_spin_μB": 0, "structure": "One Ni lies 1.02 Å from the sheet's middle plane, in a hollow, with 3 Se at 2.24 Å and 3 W at 2.32 Å. The sheet bends by 0.1 Å across the cell.", "Bader_charges_e": ["Ni -0.21"], "one_electron_levels_in_the_gap_eV": {"HSE06": ["1.90 (×2): empty, 70% on W, 27% on Se"], "r²SCAN+rVV10 with spin–orbit coupling": ["1.20 (×2): empty", "1.32 (×2): empty"]}, "nearest_atoms": ["Ni 0.00 0.00 -1.17", "Se 1.83 1.06 -1.91", "Se 0.00 -2.12 -1.91", "Se -1.83 1.06 -1.91", "W 1.83 -1.06 -0.21", "W 0.00 2.12 -0.21", "W -1.83 -1.06 -0.21", "Se 0.00 -1.86 1.41", "Se 1.61 0.93 1.41", "Se -1.61 0.93 1.41"]}, {"charge": -1, "method": "HSE06", "net_spin_μB": 1, "structure": "One Ni lies 0.99 Å from the sheet's middle plane, in a hollow, with 3 Se at 2.23 Å and 3 W at 2.35 Å.", "largest_moments_μB": ["W 0.20", "W 0.20", "W 0.16", "W 0.15", "W 0.07", "Ni 0.06"], "Bader_charges_e": ["Ni -0.17"], "one_electron_levels_in_the_gap_eV": {"HSE06": ["0.07: up, filled, 66% on W, 30% on Se", "1.54: up, filled, 66% on W, 28% on Se, 6% on Ni", "1.91: up, empty, 70% on W, 27% on Se", "0.17: down, filled, 62% on W, 32% on Se, 6% on Ni", "1.97: down, empty, 69% on W, 28% on Se"], "r²SCAN+rVV10 with spin–orbit coupling": ["1.16: filled", "1.30 (×2): empty"]}, "charge_correction_eV": 0.74, "nearest_atoms": ["Ni 0.00 0.00 -1.13", "Se 1.80 1.07 -1.89", "Se -1.80 1.08 -1.89", "Se 0.00 -2.10 -1.89", "W 0.00 2.15 -0.20", "W 1.88 -1.06 -0.19", "W -1.88 -1.06 -0.19", "Se 0.00 -1.84 1.40", "Se -1.61 0.94 1.41", "Se 1.61 0.94 1.42"]}], "lowest_neutral_shapes_of_the_search": [{"method": "r²SCAN+rVV10, roughly, in the small cell", "above_the_lowest_eV": 0.0, "net_spin_μB": 0, "structure": "One Ni lies 0.93 Å from the sheet's middle plane, in a hollow, with 3 Se at 2.25 Å and 3 W at 2.30 (×2) and 2.32 Å."}, {"method": "r²SCAN+rVV10, roughly, in the small cell", "above_the_lowest_eV": 2.09, "net_spin_μB": 0, "structure": "One W lies 0.63 Å along the normal and 0.96 Å sideways from a site of W, with 1 Ni at 2.23 Å, 6 Se at 2.43 (×2), 2.70, 2.75 (×2) and 2.94 Å and 4 W at 2.73 (×2) and 3.58 (×2) Å. From it, that site's other neighbours are 1 Se at 4.41 Å. One Ni lies 0.90 Å along the normal and 0.60 Å sideways from a site of W, with 4 Se at 2.19, 2.33, 2.35 and 2.54 Å and 3 W at 2.23, 2.86 and 2.88 Å. The sheet bends by 0.1 Å across the cell."}, {"method": "r²SCAN+rVV10, roughly, in the small cell", "above_the_lowest_eV": 2.27, "net_spin_μB": 2, "structure": "One W lies in the sheet's middle plane, in a hollow, with 1 Ni at 2.35 Å, 6 Se at 2.49 (×2), 2.56 (×2) and 2.71 (×2) Å and 4 W at 2.52, 2.54, 3.63 and 3.86 Å. One Ni lies 1.17 Å sideways from a site of W, with 4 Se at 2.33 (×2) and 2.46 (×2) Å and 3 W at 2.35, 2.49 and 2.58 Å. From it, that site's other neighbours are 2 Se at 3.68 Å. Of the host's atoms, these have drawn together: W–W from 3.30 to 2.92 Å."}, {"method": "r²SCAN+rVV10, roughly, in the small cell", "above_the_lowest_eV": 2.33, "net_spin_μB": 2, "structure": "One W lies 0.26 Å from the sheet's middle plane, in a hollow, with 1 Ni at 2.31 Å, 7 Se at 2.50 (×2), 2.59 (×2), 2.74, 2.78 and 3.24 Å and 4 W at 2.53 (×2) and 3.73 (×2) Å. One Ni lies 0.74 Å along the normal and 0.61 Å sideways from a site of W, with 4 Se at 2.21, 2.30, 2.44 and 2.48 Å and 3 W at 2.31, 2.85 and 2.87 Å. From it, that site's other neighbours are 2 Se at 3.64 and 3.67 Å. The sheet bends by 0.2 Å across the cell."}], "the_same_neutral_atoms_as_another_defect": {"lower_by_eV": {"HSE06": 0.41, "r²SCAN+rVV10": 0.13}, "method": "HSE06", "net_spin_μB": 0, "structure": "One Ni lies 0.97 Å beyond the sheet's outer plane of atoms, in line with a site of W along the normal, with 3 Se at 2.22 Å and 1 W at 2.59 Å."}, "run_times": ["r²SCAN+rVV10 single point in our DFT code (48 atoms): 18 s on 4 vCPUs (AMD EPYC).", "r²SCAN+rVV10 rough relaxations of the search, up to eight in turn, in our DFT code, 17 runs (49 atoms): 84 to 1,362 s each on 4 vCPUs (AMD EPYC, Intel Xeon).", "relaxations with a learned potential, and not DFT (49 atoms): 3 s on one shared H100.", "relaxations with the learned potential PET-MAD, and not DFT (49 atoms): 126 s on 16 vCPUs (AMD EPYC).", "r²SCAN+rVV10 single point in our DFT code, 6 runs (108 to 109 atoms): 36 to 288 s each on 16 vCPUs (AMD EPYC, Intel Xeon Platinum 8259CL).", "r²SCAN+rVV10 relaxation in our DFT code, 7 runs (109 atoms): 77 to 352 s each on 16 vCPUs (AMD EPYC).", "HSE06 single point in our DFT code (108 atoms): 14 s on one H200.", "HSE06 relaxation in our DFT code, 6 runs (109 atoms): 208 to 1,326 s each on 16 vCPUs (AMD EPYC, Intel Xeon).", "HSE06 relaxation in our DFT code, 7 runs (109 atoms): 13 to 50 s each on one H200.", "r²SCAN+rVV10 search for a lower electronic state in our DFT code, 6 runs (109 atoms): 407 to 2,659 s each on 16 vCPUs (AMD EPYC, Intel Xeon, Intel Xeon Platinum 8259CL).", "HSE06 search for a lower electronic state in our DFT code, 4 runs (109 atoms): 51 to 99 s each on one H200.", "HSE06 relaxation in our DFT code (109 atoms): 16 s on one H100.", "screened hybrid single point in our DFT code (108 atoms): 24 s on one H100.", "screened hybrid single point with a search for a lower electronic state in our DFT code, 2 runs (109 atoms): 50 to 154 s each on one H100.", "rev-vdW-DF2 single point in our DFT code (108 atoms): 27 s on 16 vCPUs (AMD EPYC).", "rev-vdW-DF2 relaxation with a search for a lower electronic state in our DFT code, 4 runs (109 atoms): 91 to 352 s each on 16 vCPUs (AMD EPYC, Intel Xeon 6975P-C).", "r²SCAN+rVV10 spin–orbit single point in our DFT code (108 atoms): 14 s on one H100.", "r²SCAN+rVV10 spin–orbit single point with a search for a lower electronic state in our DFT code, 3 runs (109 atoms): 21 to 43 s each on one H200.", "screened hybrid single point with a search for a lower electronic state in our DFT code, 2 runs (109 atoms): 44 to 147 s each on one H200.", "HSE06 search for a lower electronic state in our DFT code (109 atoms): 1,851 s on 32 vCPUs (AMD EPYC).", "HSE06 search for a lower electronic state in our DFT code (109 atoms): 181 s on one H100.", "r²SCAN+rVV10 spin–orbit single point with a search for a lower electronic state in our DFT code (109 atoms): 138 s on one H100."]}